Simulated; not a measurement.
{"series": "Permittivity and gap: rutile TiO₂ with n times 2 Al for Ti and 1 O vacancy, in the lowest arrangement found, as a (100) film at +2% biaxial strain", "what_changes": "the share", "about": "These values are gathered from the members' own records, and the series may have further members that aren't given here. A pair of members is compared in the methods that have both. The methods disagree on it if two put it in opposite orders, each by more than any stated margin, and it's otherwise too close to tell if one is within that margin. Signs are counted likewise. A percentage is null where the mean size is within the margin. Agreement between methods doesn't show that they're right.", "quantities": [{"quantity": "1000 over the static permittivity normal to the film", "methods_and_checks": [{"for": ["n = 0"], "about": "DFT in VASP at 0 K, in small ordered cells, from structures that the learned potential PET-MAD proposed. Each functional has its own relaxations. A ferroelectric cell's permittivity is that of one frozen domain. So a dopant or strain that makes it more polar can lower it here, and yet raise it at room temperature, by bringing the Curie point nearer. No such permittivity has a check against measurements. Of the checks against measurements that bear on such cells, r²SCAN+rVV10 passed 1 and missed 3, as the members' records say. Undoped rutile TiO₂ is much too soft here. Its permittivity in r²SCAN+rVV10 is about 270 along a and 440 along c, against a measured 90 and 167 at room temperature, and 115 and 251 at 4 K (Samara and Peercy). So it probably turns polar too readily with strain or dopants. In PBEsol even the stress-free crystal distorts, by its vibration at (½, ½, ¼), which the real one doesn't."}, {"for": ["n = 1 in 16 formula units, Ti₁₄Al₂O₃₁", "n = 1 in 8 formula units, Ti₆Al₂O₁₅"], "about": "DFT in VASP at 0 K, in small ordered cells, from structures that the learned potential PET-MAD proposed. Each functional has its own relaxations. A ferroelectric cell's permittivity is that of one frozen domain. So a dopant or strain that makes it more polar can lower it here, and yet raise it at room temperature, by bringing the Curie point nearer. No such permittivity has a check against measurements. Of the checks against measurements that bear on such cells, r²SCAN+rVV10 passed 1 and missed 4, as the members' records say. It missed the check of changes with doping and alloying. A doped cell is one arrangement in one shape of cell, either of which can decide the sign of a change. Undoped rutile TiO₂ is much too soft here. Its permittivity in r²SCAN+rVV10 is about 270 along a and 440 along c, against a measured 90 and 167 at room temperature, and 115 and 251 at 4 K (Samara and Peercy). So it probably turns polar too readily with strain or dopants. In PBEsol even the stress-free crystal distorts, by its vibration at (½, ½, ¼), which the real one doesn't."}], "members": [{"member": "n = 0", "note": "By formal charges, its ions' shifts give a polarisation in µC/cm² of 15.7 in r²SCAN+rVV10, 24 in PBEsol and 9 in the LDA. Its own record lists a doubt.", "r²SCAN+rVV10": 4.4, "PBEsol": 6.8, "LDA": 4.5}, {"member": "n = 1 in 16 formula units, Ti₁₄Al₂O₃₁", "note": "By formal charges, its ions' shifts give a polarisation in µC/cm² of 13.7 in r²SCAN+rVV10, 16.6 in PBEsol and 12.6 in the LDA. Its own record lists a doubt.", "r²SCAN+rVV10": 12.4, "PBEsol": 13.0, "LDA": 13.3}, {"member": "n = 1 in 8 formula units, Ti₆Al₂O₁₅", "note": "As the cell repeats, its added Al atoms form endless sheets of sites under 4.7 Å apart. By formal charges, its ions' shifts give a polarisation in µC/cm² of 14.4 in r²SCAN+rVV10, 15.8 in PBEsol and 13.5 in the LDA. Its own record lists a doubt.", "r²SCAN+rVV10": 35.6, "PBEsol": 35.1, "LDA": 34.2}], "agreement": {"margin": 0.5, "all methods": {"on_each_member's_sign": {"agree": 3, "disagree": 0}, "on_each_pair's_order": {"agree": 3, "disagree": 0}}, "PBEsol against r²SCAN+rVV10": {"on_each_member's_sign": {"agree": 3, "disagree": 0}, "on_each_pair's_order": {"agree": 3, "disagree": 0}, "mean_difference": 0.833, "mean_absolute_difference_as_percent_of_the_mean_size": 6.7, "mean_absolute_difference_in_changes_between_members_as_percent_of_their_mean_size": 9.3}, "LDA against r²SCAN+rVV10": {"on_each_member's_sign": {"agree": 3, "disagree": 0}, "on_each_pair's_order": {"agree": 3, "disagree": 0}, "mean_difference": -0.133, "mean_absolute_difference_as_percent_of_the_mean_size": 4.6, "mean_absolute_difference_in_changes_between_members_as_percent_of_their_mean_size": 7.4}}}, {"quantity": "1000 over the mean static permittivity", "methods_and_checks": [{"for": ["n = 0"], "about": "DFT in VASP at 0 K, in small ordered cells, from structures that the learned potential PET-MAD proposed. Each functional has its own relaxations. A ferroelectric cell's permittivity is that of one frozen domain. So a dopant or strain that makes it more polar can lower it here, and yet raise it at room temperature, by bringing the Curie point nearer. No such permittivity has a check against measurements. Of the checks against measurements that bear on such cells, r²SCAN+rVV10 passed 1 and missed 3, as the members' records say. Undoped rutile TiO₂ is much too soft here. Its permittivity in r²SCAN+rVV10 is about 270 along a and 440 along c, against a measured 90 and 167 at room temperature, and 115 and 251 at 4 K (Samara and Peercy). So it probably turns polar too readily with strain or dopants. In PBEsol even the stress-free crystal distorts, by its vibration at (½, ½, ¼), which the real one doesn't."}, {"for": ["n = 1 in 16 formula units, Ti₁₄Al₂O₃₁", "n = 1 in 8 formula units, Ti₆Al₂O₁₅"], "about": "DFT in VASP at 0 K, in small ordered cells, from structures that the learned potential PET-MAD proposed. Each functional has its own relaxations. A ferroelectric cell's permittivity is that of one frozen domain. So a dopant or strain that makes it more polar can lower it here, and yet raise it at room temperature, by bringing the Curie point nearer. No such permittivity has a check against measurements. Of the checks against measurements that bear on such cells, r²SCAN+rVV10 passed 1 and missed 4, as the members' records say. It missed the check of changes with doping and alloying. A doped cell is one arrangement in one shape of cell, either of which can decide the sign of a change. Undoped rutile TiO₂ is much too soft here. Its permittivity in r²SCAN+rVV10 is about 270 along a and 440 along c, against a measured 90 and 167 at room temperature, and 115 and 251 at 4 K (Samara and Peercy). So it probably turns polar too readily with strain or dopants. In PBEsol even the stress-free crystal distorts, by its vibration at (½, ½, ¼), which the real one doesn't."}], "members": [{"member": "n = 0", "note": "By formal charges, its ions' shifts give a polarisation in µC/cm² of 15.7 in r²SCAN+rVV10, 24 in PBEsol and 9 in the LDA. Its own record lists a doubt.", "r²SCAN+rVV10": 2.9, "PBEsol": 5.8, "LDA": 1.7}, {"member": "n = 1 in 16 formula units, Ti₁₄Al₂O₃₁", "note": "By formal charges, its ions' shifts give a polarisation in µC/cm² of 13.7 in r²SCAN+rVV10, 16.6 in PBEsol and 12.6 in the LDA. Its own record lists a doubt.", "r²SCAN+rVV10": 9.9, "PBEsol": 11.4, "LDA": 9.0}, {"member": "n = 1 in 8 formula units, Ti₆Al₂O₁₅", "note": "As the cell repeats, its added Al atoms form endless sheets of sites under 4.7 Å apart. By formal charges, its ions' shifts give a polarisation in µC/cm² of 14.4 in r²SCAN+rVV10, 15.8 in PBEsol and 13.5 in the LDA. Its own record lists a doubt.", "r²SCAN+rVV10": 20.5, "PBEsol": 18.9, "LDA": 19.9}], "agreement": {"margin": 0.4, "all methods": {"on_each_member's_sign": {"agree": 3, "disagree": 0}, "on_each_pair's_order": {"agree": 3, "disagree": 0}}, "PBEsol against r²SCAN+rVV10": {"on_each_member's_sign": {"agree": 3, "disagree": 0}, "on_each_pair's_order": {"agree": 3, "disagree": 0}, "mean_difference": 0.933, "mean_absolute_difference_as_percent_of_the_mean_size": 18.0, "mean_absolute_difference_in_changes_between_members_as_percent_of_their_mean_size": 25.6}, "LDA against r²SCAN+rVV10": {"on_each_member's_sign": {"agree": 3, "disagree": 0}, "on_each_pair's_order": {"agree": 3, "disagree": 0}, "mean_difference": -0.9, "mean_absolute_difference_as_percent_of_the_mean_size": 8.1, "mean_absolute_difference_in_changes_between_members_as_percent_of_their_mean_size": 3.4}}}, {"quantity": "the permittivity between fields of ±1 MV/cm normal to the film", "methods_and_checks": [{"for": ["n = 0"], "about": "DFT in VASP at 0 K, in small ordered cells, from structures that the learned potential PET-MAD proposed. Each functional has its own relaxations. Of the checks against measurements that bear on such cells, r²SCAN+rVV10 passed none and missed 1, as the members' records say."}, {"for": ["n = 1 in 16 formula units, Ti₁₄Al₂O₃₁", "n = 1 in 8 formula units, Ti₆Al₂O₁₅"], "about": "DFT in VASP at 0 K, in small ordered cells, from structures that the learned potential PET-MAD proposed. Each functional has its own relaxations. Of the checks against measurements that bear on such cells, r²SCAN+rVV10 passed none and missed 1, as the members' records say. A doped cell is one arrangement in one shape of cell, either of which can decide the sign of a change."}], "members": [{"member": "n = 0", "note": "Its own record lists a doubt.", "r²SCAN+rVV10": 287.0, "PBEsol": 172.0, "LDA": 216.0}, {"member": "n = 1 in 16 formula units, Ti₁₄Al₂O₃₁", "note": "Its own record lists a doubt.", "r²SCAN+rVV10": 81.1, "PBEsol": 77.6, "LDA": 75.6}, {"member": "n = 1 in 8 formula units, Ti₆Al₂O₁₅", "note": "As the cell repeats, its added Al atoms form endless sheets of sites under 4.7 Å apart. Its own record lists a doubt.", "r²SCAN+rVV10": 28.1, "PBEsol": 28.6, "LDA": 29.3}], "agreement": {"margin": 5.2, "all methods": {"on_each_member's_sign": {"agree": 3, "disagree": 0}, "on_each_pair's_order": {"agree": 3, "disagree": 0}}, "PBEsol against r²SCAN+rVV10": {"on_each_member's_sign": {"agree": 3, "disagree": 0}, "on_each_pair's_order": {"agree": 3, "disagree": 0}, "mean_difference": -39.3, "mean_absolute_difference_as_percent_of_the_mean_size": 30.0, "mean_absolute_difference_in_changes_between_members_as_percent_of_their_mean_size": 44.6}, "LDA against r²SCAN+rVV10": {"on_each_member's_sign": {"agree": 3, "disagree": 0}, "on_each_pair's_order": {"agree": 3, "disagree": 0}, "mean_difference": -25.1, "mean_absolute_difference_as_percent_of_the_mean_size": 19.6, "mean_absolute_difference_in_changes_between_members_as_percent_of_their_mean_size": 27.9}}}, {"quantity": "the gap, in eV", "methods_and_checks": [{"for": ["n = 0"], "about": "DFT in VASP at 0 K, in small ordered cells, from structures that the learned potential PET-MAD proposed. Each functional has its own relaxations, but for the hybrids and any G₀W₀, which are on the r²SCAN+rVV10 structures. Of the checks against measurements that bear on such cells, HSE06 passed 1 and missed none, as the members' records say."}, {"for": ["n = 1 in 16 formula units, Ti₁₄Al₂O₃₁", "n = 1 in 8 formula units, Ti₆Al₂O₁₅"], "about": "DFT in VASP at 0 K, in small ordered cells, from structures that the learned potential PET-MAD proposed. Each functional has its own relaxations, but for the hybrids and any G₀W₀, which are on the r²SCAN+rVV10 structures. Of the checks against measurements that bear on such cells, HSE06 passed 1 and missed none, as the members' records say. A doped cell is one arrangement in one shape of cell, either of which can decide the sign of a change."}], "members": [{"member": "n = 0", "note": "Its own record lists a doubt.", "r²SCAN+rVV10": 2.26, "PBEsol": 1.98, "LDA": 1.84, "HSE06": 3.43, "dielectric-dependent hybrid": 3.03}, {"member": "n = 1 in 16 formula units, Ti₁₄Al₂O₃₁", "note": "Its own record lists a doubt.", "r²SCAN+rVV10": 2.41, "PBEsol": 2.08, "LDA": 1.99, "HSE06": 3.6, "dielectric-dependent hybrid": 3.4}, {"member": "n = 1 in 8 formula units, Ti₆Al₂O₁₅", "note": "As the cell repeats, its added Al atoms form endless sheets of sites under 4.7 Å apart. Its own record lists a doubt.", "r²SCAN+rVV10": 2.59, "PBEsol": 2.22, "LDA": 2.18, "HSE06": 3.85, "dielectric-dependent hybrid": 3.82}], "agreement": {"margin": 0.02, "all methods": {"on_each_member's_sign": {"agree": 3, "disagree": 0}, "on_each_pair's_order": {"agree": 3, "disagree": 0}}, "PBEsol against r²SCAN+rVV10": {"on_each_member's_sign": {"agree": 3, "disagree": 0}, "on_each_pair's_order": {"agree": 3, "disagree": 0}, "mean_difference": -0.327, "mean_absolute_difference_as_percent_of_the_mean_size": 13.5, "mean_absolute_difference_in_changes_between_members_as_percent_of_their_mean_size": 27.3}, "LDA against r²SCAN+rVV10": {"on_each_member's_sign": {"agree": 3, "disagree": 0}, "on_each_pair's_order": {"agree": 3, "disagree": 0}, "mean_difference": -0.417, "mean_absolute_difference_as_percent_of_the_mean_size": 17.2, "mean_absolute_difference_in_changes_between_members_as_percent_of_their_mean_size": 3.0}, "HSE06 against r²SCAN+rVV10": {"on_each_member's_sign": {"agree": 3, "disagree": 0}, "on_each_pair's_order": {"agree": 3, "disagree": 0}, "mean_difference": 1.21, "mean_absolute_difference_as_percent_of_the_mean_size": 49.9, "mean_absolute_difference_in_changes_between_members_as_percent_of_their_mean_size": 27.3}, "dielectric-dependent hybrid against r²SCAN+rVV10": {"on_each_member's_sign": {"agree": 3, "disagree": 0}, "on_each_pair's_order": {"agree": 3, "disagree": 0}, "mean_difference": 0.997, "mean_absolute_difference_as_percent_of_the_mean_size": 41.2, "mean_absolute_difference_in_changes_between_members_as_percent_of_their_mean_size": 139.4}}}]}